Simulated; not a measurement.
{"material": "amorphous Al₄₀Si₄₀Ca₂₀ oxide", "nominal_atomic_percent": {"Al": 15.38, "Ca": 7.69, "O": 61.54, "Si": 15.38}, "how_its_cells_were_made": "The learned potential PET-MAD-S 1.6 cooled 6 melts of about 104 atoms (starting temperature 4000 to 4400 K) at 89 to 96 K/ps, with its pressure corrected to DFT's, to 45% of their starting temperature, and then to 300 K in a few ps. VASP, in r²SCAN+rVV10 without spin, then relaxed each glass's atoms and volume at 0 K. Springs kept the hot anions from pairing. So fast a quench leaves more disorder than a real glass has, and the composition may really crystallise or unmix.", "cell": "Number 4 of 6. One cell's values scatter about the glass's.", "atoms_in_the_cell": {"Al": 16, "Ca": 8, "O": 64, "Si": 16}, "structure": {"method": "A learned potential's quench, last relaxed in r²SCAN+rVV10 by our DFT code.", "cubic_cell_side_angstrom": 11.113, "positions_angstrom": {"Al": [[8.16, 7.99, 0.41], [3.08, 10.53, 0.22], [10.17, 8.18, 5.15], [6.06, 2.75, 6.34], [0.24, 11.09, 7.66], [1.3, 3.44, 4.26], [8.97, 10.02, 7.68], [8.66, 9.22, 3.0], [2.63, 8.12, 9.78], [7.41, 9.38, 5.59], [11.02, 2.45, 1.74], [0.77, 4.33, 10.38], [2.98, 7.75, 1.64], [8.82, 6.01, 3.06], [8.8, 1.87, 6.77], [0.55, 1.25, 10.37]], "Ca": [[1.64, 6.2, 6.68], [4.41, 5.58, 10.12], [0.13, 9.53, 1.62], [6.45, 2.42, 9.9], [7.37, 2.97, 3.47], [4.54, 7.44, 7.01], [5.74, 9.86, 2.33], [3.27, 0.46, 8.23]], "O": [[9.77, 0.4, 7.0], [6.53, 6.33, 3.83], [6.35, 4.26, 10.89], [10.23, 9.07, 3.67], [6.27, 3.69, 7.83], [3.18, 0.99, 3.15], [7.74, 0.62, 10.98], [0.44, 5.5, 0.45], [4.3, 5.26, 3.29], [0.49, 4.61, 5.25], [10.4, 0.28, 11.05], [1.59, 10.28, 4.15], [10.03, 7.21, 8.83], [7.51, 2.07, 5.6], [5.82, 1.46, 2.74], [7.71, 1.47, 8.18], [5.95, 11.01, 9.24], [8.91, 10.46, 1.82], [10.07, 5.86, 6.69], [0.94, 1.13, 8.71], [8.73, 7.09, 4.65], [5.88, 6.23, 8.51], [9.78, 3.26, 6.61], [3.89, 2.65, 1.17], [0.72, 8.22, 5.72], [2.86, 7.03, 8.45], [7.32, 9.78, 3.94], [9.04, 9.0, 6.25], [3.75, 5.65, 5.9], [4.47, 0.09, 1.05], [2.25, 1.06, 10.98], [5.46, 3.7, 5.03], [3.42, 7.3, 0.01], [4.24, 2.06, 9.64], [0.93, 1.77, 4.53], [9.05, 4.58, 4.35], [9.29, 1.99, 1.7], [0.7, 0.88, 2.19], [6.82, 9.25, 0.23], [10.5, 6.26, 2.75], [10.58, 9.69, 8.52], [2.94, 3.51, 4.56], [5.77, 6.16, 1.3], [7.26, 5.52, 6.33], [2.48, 3.84, 10.36], [1.91, 6.56, 2.36], [5.26, 1.25, 7.06], [8.41, 5.06, 8.59], [1.6, 10.56, 6.75], [0.16, 2.8, 11.1], [0.69, 3.9, 2.56], [2.38, 9.41, 1.38], [7.95, 4.85, 1.96], [6.48, 7.95, 5.88], [3.22, 9.83, 9.74], [4.49, 7.87, 2.67], [8.24, 7.73, 2.16], [0.02, 4.81, 8.88], [7.87, 6.43, 10.9], [9.72, 8.63, 11.03], [8.13, 9.7, 9.16], [3.31, 8.84, 5.78], [0.96, 8.39, 10.23], [7.14, 10.45, 6.9]], "Si": [[6.48, 0.48, 7.79], [9.08, 0.6, 0.85], [7.14, 10.36, 10.21], [10.03, 4.53, 5.66], [1.87, 9.44, 5.56], [7.25, 6.68, 5.25], [1.62, 0.69, 3.55], [4.37, 1.38, 2.11], [9.88, 5.68, 8.33], [10.59, 8.47, 9.68], [0.65, 5.62, 2.03], [5.25, 6.44, 2.8], [7.08, 5.36, 0.67], [6.91, 5.19, 7.91], [3.23, 2.46, 10.8], [4.11, 4.57, 4.76]]}}, "density": {"method": "The volume that VASP's r²SCAN+rVV10 gave after the learned potential's quench.", "known_error": "It was 4% from the measured density (root mean square) in 45 oxide glasses and dense films.", "g_per_cm3": 2.69}, "thermal_conductivity": {"method": "Calculated by the harmonic theory of Allen and Feldman, in r²SCAN+rVV10 without spin, by our plane-wave PAW DFT code. That relaxed the cell's atoms again at its volume, to 0.003 eV/Å, and found its force constants by perturbation theory, at 500 eV and Γ. They were interpolated to 4×4×4 wavevectors, with the long-ranged forces of the Born charges. A mode's diffusivity sums its couplings to the others by the heat flux, and we gave that sum's delta function a Gaussian's standard deviation of 1.3 meV, which is four spacings of the lower half of the modes. The modes have Bose–Einstein statistics, and the structure is frozen at every temperature. Anharmonicity, the long free paths of sound waves, any electrons' heat and a film's interfaces are left out.", "known_error": "It usually reads low, and it failed its check on films. For about 55 bulk oxide glasses at room temperature, it gave a median 0.8 of the measured value, and 0.65 to 1.1 for eight in ten. About a quarter of those were measured as diffusivities, which we multiplied by our own heat capacities. For 19 oxide and nitride films the median was 0.8 too, but that range was 0.5 to 1.6, and it predicted the changes between one laboratory's films no better than assuming none. In–Zn and In–Ga–Zn oxides read 0.45 to 0.75, and no oxide of Hf or Zr could be checked. Other temperatures are nearly unchecked, and the cold values can be much lower still, as Si₃N₄'s was at 100 K.", "at_300_k_w_per_m_k": 0.896, "along_x_y_and_z_at_300_k_w_per_m_k": [0.832, 0.921, 0.936], "by_temperature_w_per_m_k": {"100 K": 0.439, "150 K": 0.618, "200 K": 0.742, "250 K": 0.831, "300 K": 0.896, "400 K": 0.984, "500 K": 1.04, "600 K": 1.07}}, "dielectric_response": {"method": "Perturbation theory in r²SCAN+rVV10 by our DFT code, on a shifted 2×2×2 mesh, with the ions' part from the harmonic modes at Γ. One soft mode can dominate that part in a cell.", "known_error": "These weren't themselves checked against measurements. In 356 oxide cells both constants were a median 2% above those of a method in VASP, whose static constant erred by about 25% against measured oxides. That one was 1.6 to 1.8 times too high for five of nine films with much La or Zr, and only 0.4 to 0.6 of the four highest measured constants, those of Nb₂O₅, SrTa₂O₆, LaLuO₃ and a bismuth borate.", "electronic_dielectric_constant": 2.54, "static_dielectric_constant": 6.87, "mean_born_charges_e": {"Al": 2.63, "Ca": 2.37, "O": -1.73, "Si": 3.12}}, "run_times": ["r²SCAN+rVV10 relaxation, perturbation theory with a field and Allen–Feldman sums in our DFT code (104 atoms): 480 s on 16 vCPUs (AMD EPYC)."]}